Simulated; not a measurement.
{"formula": "CaRh2P2", "space_group": "P-3m1", "property": "orbital make-up of the electronic states", "method": {"name": "r²SCAN, with Löwdin's projections of the states", "program": "our DFT code", "known_error": "In our tests on 61 crystals, our DFT code and VASP agreed within 0.05 eV on a centre and 1 point on a share nine times in ten, but another choice of orbitals often changes a share by 10 to 60% of itself, and typically moves a centre by 0.1 eV, or by 0.3 for an early metal's d and 0.7 for a metal's p."}, "notes": ["Our DFT code projects the states on free atoms' orbitals, made orthogonal by Löwdin's method, and our own script averages over energy, so counts and shares are approximate.", "A shell's centre is the mean energy of the middle 80% of its filled states, over all its element's atoms, and its marks are the means around their 10% and 90% points. Its count includes its share of the bonds, so a formally empty shell has one too.", "Energies are from the Fermi level, and states are counted down to −12 eV, or −17 for P 3p. A shell may have gaps between its marks, so its centre is a mean and needn't be a level. Weight in a distant band can pull a mark far out, and the centre too.", "Densities of states are of both spins, and are converged to about 5%, except beside narrow peaks and in dips. Those at the Fermi level are averaged over about 0.1 eV, so beside a steep edge they take in its tail.", "The rest of the states lies in shells that aren't named, such as most elements' outer s, or in no orbital, as between the atoms. Most metals' empty p shells aren't projected on, so their neighbours' counts and shares take in part of that weight.", "The empty d shell of Ca is projected on for the shares, and not for the counts.", "The d shell of Ca is wide enough to take in part of the neighbours' states, so its weight at the Fermi level can be too high."], "values": {"filled_shells": {"Rh 4d": {"electrons_per_atom": 8.4, "centre_eV": -3.37, "lower_mark_eV": -5.8, "upper_mark_eV": -1.2}, "P 3p": {"electrons_per_atom": 3.7, "centre_eV": -4.42, "lower_mark_eV": -6.0, "upper_mark_eV": -1.1}}, "states_at_the_fermi_level_per_eV_per_atom": 0.53, "mean_states_per_eV_per_atom_in_ranges_from_the_fermi_level": {"−1.5 to 0 eV": 0.47, "−0.3 to 0 eV": 0.52, "0 to 0.3 eV": 0.48, "0 to 1.5 eV": 0.43}, "shares_at_the_fermi_level_percent": {"Rh 4d": 48, "P 3p": 31, "Ca 3d": 11, "the rest": 10}, "states_at_the_fermi_level_per_eV_per_atom_of_its_element": {"Ca 3d": 0.28, "Rh 4d": 0.64, "P 3p": 0.41}}, "structure": {"cell": {"a": 3.898, "c": 6.681}, "sites": [["Ca", "1a", 0, 0, 0], ["Rh", "2d", "1/3", "2/3", 0.3659], ["P", "2d", "1/3", "2/3", 0.7159]], "relaxed_in": "r²SCAN", "starting_structure": "a calculated one from the Open Quantum Materials Database"}, "ground_state": {"method": "r²SCAN", "program": "our DFT code", "energy_above_hull_meV_per_atom": 49, "magnetic_order": "none"}, "notes_on_the_results": {"notes": ["Within 1.5 eV of the Fermi level the density of states, per eV and atom and averaged over about 0.1 eV, is highest (0.67) at the upper end of that range. Within 1.5 eV of the Fermi level it is lowest (0.32) at −1.25 eV.", "The remaining notes are on the crystal's structure and ground state.", "The crystal lies 49 meV per atom above another structure of this formula, one built by analogy with a form of CaIr₂P₂, in space group P3_221."]}, "run_times": {"this_property": ["Our DFT code, r²SCAN single point with density of states, 2 runs (5 atoms, 726 k-points, 3,610-point k-mesh for the density of states): 84 to 85 s each on 4 vCPUs (Intel Xeon).", "Of these, the runs added for the analysis of the shells (methods run: r²SCAN) used 5.6 vCPU-minutes.", "Of these, the runs added for the analysis of the Fermi level (methods run: r²SCAN) used 5.7 vCPU-minutes.", "A calculation may also rest on runs that weren't added for it."]}}